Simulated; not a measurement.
{"material": "ZrO2 with Y on 3.12% of the cation sites and V on 3.12% of the cation sites, stress-free", "series": ["ZrO2 with 1 Y on cation sites and 1 X on cation sites, in a cell of 32 formula units, stress-free: the element X changes", "Fluorite oxides with 1 Y on cation sites and 1 V on cation sites, in a cell of 32 formula units, stress-free: the host changes", "ZrO2 with 1 X on cation sites and 1 V on cation sites, in a cell of 32 formula units, stress-free: the element X changes", "ZrO2 with n Y on cation sites and n V on cation sites, in a cell of 32 formula units, stress-free: the number n changes"], "method": "Plane-wave PAW DFT in our DFT code, with static nuclei, in a neutral periodic cell of 32 formula units, Zr30YVO64. Structures were searched with the learned potential PET-MAD, which also proposed the steps, and relaxed on r²SCAN+rVV10's forces at the k-point (¼, ¼, ¼). Values in r²SCAN, PBEsol and LDA are each relaxed again in that functional, on its own lattice, and HSE06's are single points on the r²SCAN+rVV10 structures. Energies, gaps and charges are taken on four k-points that include Γ, after a search for lower electronic states, which also tries spin in the main method, and in the others if the gap is narrow. A gap is between the last filled and the first empty level there, a defect's included. The smooth cutoff is centred at 570 eV, or 510 eV in HSE06. The cell's edges are free and its angles held, but for the monoclinic phase's own. The polar phase's long axis is a, its polar and spacer layers alternate along b, and its polar axis is c. Space groups are those of the pure oxides. Each phase was tested for a plateau by relaxing its atoms further, towards 0.001 eV/Å, and then its cell if they moved, and any fall of over 0.5 meV per formula unit was kept. The cations are in one fixed quasi-random arrangement. Coordinations are Hoppe's effective ones, with their weighted bond lengths. The search for the tetragonal phase leans against forms in which Hf and Zr lose their eighth bond, and of two searches for a sevenfold phase, one that keeps it whole is preferred to one that half collapses. Two cells' levels are lined up by the mean electrostatic potential at their O atoms. There is no vibrational, surface or interface energy.", "known_errors": ["The checks against measurements give mean differences, for r²SCAN+rVV10 unless another method is named. Our marks were set beforehand. A value's is in brackets, and changes between compositions or stresses have to be within 50% of their size, with 80% going the right way.", "The polar phase's lattice constants, against measured ones of HfO2 with Ce, Y or Zr and of ZrO2: 0.6% off on 16 values (mark 1%). This met our marks.", "The HSE06 gap, against a film of Hf0.5Zr0.5O2: 6% too high on 1 value (mark 10%). This met our marks.", "The tetragonal phase's energy over the monoclinic's at 0 K, against the heats of that change in hot HfO2 and ZrO2: 28% too high on 2 values (mark 30%); the change is 98% off. This missed our marks.", "Whether the dopants with which one lab found a high remanent polarisation (Y, La, Sr, Ba, Nd, Sm and Er) favour polar over monoclinic HfO2, at 6.25%, more than those with a low one (Al, Ga, In, Mg, Co and Ni): 42 of 42 pairs go the right way. This met our marks. The order within either group wasn't tested.", "Which way HfO2's phases move with more Y, Sr, Ba, Mg or Ce, against experiment: 5 of 6 go the right way. This met our marks. The wrong one is Mg's.", "Other dopants weren't checked, nor the effects of vacancies or strain.", "VASP's r²SCAN+rVV10 differs by 6% on 23 energies (of 36 meV per formula unit on average).", "In undoped crystals, on 33 energies (of 47 meV per formula unit on average), the differences from the RPA are 6% for r²SCAN+rVV10, 33% for r²SCAN, 13% for PBEsol, 35% for LDA and 50% for HSE06.", "A doped cell's stress-free phases are searched twice, the second time harder. So a lower form may remain.", "Another quasi-random arrangement of the dopants changed 84 energies between phases by 24% on average, and 28 meV per formula unit at most."], "energy_over_the_polar_phase_meV_per_formula_unit": {"monoclinic (P2₁/c)": {"r²SCAN+rVV10": -25.9, "r²SCAN": -41.0, "PBEsol": -44.8, "LDA": -34.1, "HSE06": -52.3, "methods_agree_on_the_sign": "yes"}, "antipolar orthorhombic (Pbca)": {"r²SCAN+rVV10": -5.7, "r²SCAN": 1.2, "PBEsol": -5.1, "LDA": -10.5, "HSE06": 7.5, "methods_agree_on_the_sign": "no"}, "tetragonal (P4₂/nmc)": {"r²SCAN+rVV10": -6.4, "r²SCAN": -1.4, "PBEsol": -4.3, "LDA": -22.1, "HSE06": -1.8, "methods_agree_on_the_sign": "too close to tell"}}, "lowest_of_these": {"r²SCAN+rVV10": "monoclinic", "r²SCAN": "monoclinic", "PBEsol": "monoclinic", "LDA": "monoclinic", "HSE06": "monoclinic"}, "r²SCAN+rVV10_over_the_polar_phase_in_two_other_quasi_random_arrangements_searched_once_meV_per_formula_unit": [{"monoclinic": -28.2, "antipolar": -4.2, "tetragonal": -12.8}, {"monoclinic": -27.7, "antipolar": -2.6, "tetragonal": -6.5}], "changes": {"from": "ZrO2, stress-free", "the monoclinic (P2₁/c) phase's energy over the polar phase's, in meV per formula unit": {"r²SCAN+rVV10": 8.3, "r²SCAN": 9.4, "PBEsol": 7.9, "LDA": 5.4, "HSE06": 10.4, "methods_agree_on_the_sign": "yes"}, "the antipolar orthorhombic (Pbca) phase's energy over the polar phase's, in meV per formula unit": {"r²SCAN+rVV10": 8.1, "r²SCAN": 11.2, "PBEsol": 6.1, "LDA": 2.7, "HSE06": 14.9, "methods_agree_on_the_sign": "yes"}, "the tetragonal (P4₂/nmc) phase's energy over the polar phase's, in meV per formula unit": {"r²SCAN+rVV10": -33.2, "r²SCAN": -31.8, "PBEsol": -30.3, "LDA": -32.2, "HSE06": -33.5, "methods_agree_on_the_sign": "yes"}, "the polar phase's gap, in eV": {"r²SCAN+rVV10": -2.35, "r²SCAN": -2.27, "PBEsol": -2.11, "LDA": -2.21, "HSE06": -2.31, "methods_agree_on_the_sign": "yes"}, "the polar phase's last filled and first empty levels, in eV": {"HSE06": [0.07, -2.24]}}, "phases": {"polar orthorhombic (Pca2₁)": {"search": "PET-MAD relaxed 51 starts, of which 51 kept this phase, and r²SCAN+rVV10 refined 2.", "r²SCAN+rVV10": {"a_b_c_A": [5.293, 5.062, 5.088], "volume_per_cation_site_A3": 34.08, "by_element": {"Y": {"coordination": 6.8, "bond_A": 2.261, "bader_charge_e": 2.25}, "Zr": {"coordination": 6.6, "bond_A": 2.141, "bader_charge_e": 2.69}, "V": {"coordination": 4.8, "bond_A": 1.845, "bader_charge_e": 2.36}, "O": {"coordination": 3.3, "bond_A": 2.127, "bader_charge_e": -1.33}}, "mean_anion_shifts_from_fluorite_A": {"tetragonal_along_a": 0.372, "polar_along_c": 0.263, "antipolar_along_c": 0.269}, "rms_shift_from_the_pure_phase_A": 0.11}, "r²SCAN": {"a_b_c_A": [5.312, 5.074, 5.102]}, "PBEsol": {"a_b_c_A": [5.276, 5.051, 5.076]}, "LDA": {"a_b_c_A": [5.227, 5.016, 5.036]}, "gap_eV": {"r²SCAN+rVV10": 2.05, "r²SCAN": 2.13, "PBEsol": 1.76, "LDA": 1.69, "HSE06": 3.21}}, "monoclinic (P2₁/c)": {"search": "PET-MAD relaxed 51 starts, of which 51 kept this phase, and r²SCAN+rVV10 refined 2.", "r²SCAN+rVV10": {"a_b_c_A": [5.318, 5.134, 5.215], "angles_deg": [90.0, 90.0, 99.0], "volume_per_cation_site_A3": 35.16, "by_element": {"Y": {"coordination": 6.8, "bond_A": 2.251, "bader_charge_e": 2.24}, "Zr": {"coordination": 6.6, "bond_A": 2.139, "bader_charge_e": 2.68}, "V": {"coordination": 4.4, "bond_A": 1.832, "bader_charge_e": 2.36}, "O": {"coordination": 3.3, "bond_A": 2.126, "bader_charge_e": -1.33}}}, "r²SCAN": {"a_b_c_A": [5.362, 5.159, 5.204], "angles_deg": [90.0, 90.0, 99.2]}, "PBEsol": {"a_b_c_A": [5.315, 5.13, 5.198], "angles_deg": [90.0, 90.0, 99.5]}, "LDA": {"a_b_c_A": [5.234, 5.08, 5.179], "angles_deg": [90.0, 90.0, 99.5]}, "gap_eV": {"r²SCAN+rVV10": 2.05, "r²SCAN": 2.12, "PBEsol": 1.76, "LDA": 1.68, "HSE06": 3.15}, "last_filled_and_first_empty_levels'_shifts_from_the_polar_phase_eV": {"HSE06": [0.03, -0.03]}}, "antipolar orthorhombic (Pbca)": {"search": "PET-MAD relaxed 51 starts, of which 51 kept this phase, and r²SCAN+rVV10 refined 2.", "r²SCAN+rVV10": {"a_b_c_A": [5.257, 5.029, 5.084], "volume_per_cation_site_A3": 33.6, "by_element": {"Y": {"coordination": 6.9, "bond_A": 2.267, "bader_charge_e": 2.25}, "Zr": {"coordination": 6.8, "bond_A": 2.148, "bader_charge_e": 2.69}, "V": {"coordination": 4.7, "bond_A": 1.891, "bader_charge_e": 2.33}, "O": {"coordination": 3.4, "bond_A": 2.136, "bader_charge_e": -1.33}}}, "r²SCAN": {"a_b_c_A": [5.268, 5.044, 5.101]}, "PBEsol": {"a_b_c_A": [5.246, 5.02, 5.073]}, "LDA": {"a_b_c_A": [5.206, 4.983, 5.029]}, "gap_eV": {"r²SCAN+rVV10": 2.04, "r²SCAN": 2.04, "PBEsol": 1.82, "LDA": 1.82, "HSE06": 3.16}, "last_filled_and_first_empty_levels'_shifts_from_the_polar_phase_eV": {"HSE06": [-0.14, -0.2]}}, "tetragonal (P4₂/nmc)": {"search": "PET-MAD relaxed 51 starts, of which 51 kept this phase, and r²SCAN+rVV10 refined 2.", "r²SCAN+rVV10": {"a_b_c_A": [5.198, 5.093, 5.087], "volume_per_cation_site_A3": 33.67, "by_element": {"Y": {"coordination": 7.8, "bond_A": 2.305, "bader_charge_e": 2.26}, "Zr": {"coordination": 6.6, "bond_A": 2.152, "bader_charge_e": 2.7}, "V": {"coordination": 4.0, "bond_A": 1.74, "bader_charge_e": 2.32}, "O": {"coordination": 3.2, "bond_A": 2.129, "bader_charge_e": -1.34}}, "rms_shift_from_the_pure_phase_A": 0.14, "share_of_Hf_and_Zr_with_eight_bonds_of_those_that_vacancies_allow": 1}, "r²SCAN": {"a_b_c_A": [5.226, 5.103, 5.098]}, "PBEsol": {"a_b_c_A": [5.174, 5.082, 5.075]}, "LDA": {"a_b_c_A": [5.049, 5.077, 5.048]}, "gap_eV": {"r²SCAN+rVV10": 2.97, "r²SCAN": 2.98, "PBEsol": 2.65, "LDA": 2.6, "HSE06": 4.13}, "last_filled_and_first_empty_levels'_shifts_from_the_polar_phase_eV": {"HSE06": [-0.21, 0.71]}}, "non-polar orthorhombic (Pbcn)": {"search": "PET-MAD relaxed 51 starts, of which 51 kept this phase, and r²SCAN+rVV10 refined 2.", "not_found": "In r²SCAN+rVV10 it relaxed to a structure nearer to the tetragonal phase. It ended 0.14 Å rms from the pure tetragonal phase, with 0 atoms over 0.7 Å from its sites, and 6% of the way to the polar phase. That end lies at -6.4 meV per formula unit from the polar phase."}}, "r²SCAN+rVV10_structure_of_the_polar_phase": {"cell_A": [[10.585, 0.0, 0.0], [0.0, 10.125, 0.0], [0.0, 0.0, 10.177]], "fractional_positions": {"Y": "0.0141 0.0081 0.0004", "Zr": "0.0159 0.0088 0.5008; 0.9831 0.2424 0.2518; 0.9864 0.2413 0.7508; 0.0187 0.5078 0.0045; 0.0096 0.5103 0.5025; 0.9857 0.7448 0.2544; 0.9847 0.7415 0.7519; 0.2349 0.0118 0.2492; 0.2361 0.0035 0.7497; 0.2629 0.2410 0.9917; 0.2657 0.2381 0.5017; 0.2341 0.5087 0.7494; 0.2713 0.7410 0.0002; 0.2615 0.7389 0.4932; 0.5137 0.0097 0.9996; 0.5141 0.0043 0.4987; 0.4916 0.2444 0.2545; 0.4852 0.2418 0.7498; 0.5181 0.5110 0.9961; 0.5155 0.5049 0.4987; 0.4878 0.7446 0.2449; 0.4834 0.7411 0.7441; 0.7366 0.0110 0.2468; 0.7348 0.0087 0.7511; 0.7658 0.2437 0.9998; 0.7661 0.2413 0.5025; 0.7359 0.5103 0.2503; 0.7355 0.5096 0.7496; 0.7688 0.7425 0.9971; 0.7621 0.7444 0.5010", "V": "0.2202 0.4986 0.2629", "O": "0.1391 0.1550 0.1303; 0.1151 0.1462 0.3776; 0.1361 0.1410 0.6244; 0.1238 0.1510 0.8705; 0.0664 0.4166 0.1925; 0.1834 0.4121 0.4174; 0.0689 0.4069 0.6738; 0.1838 0.4109 0.9286; 0.1571 0.6282 0.1393; 0.1074 0.6424 0.3809; 0.1351 0.6428 0.6275; 0.1157 0.6439 0.8818; 0.0754 0.9045 0.1867; 0.1833 0.9102 0.4292; 0.0665 0.9086 0.6786; 0.1896 0.9047 0.9221; 0.3855 0.1269 0.1260; 0.3655 0.1064 0.3758; 0.3858 0.1077 0.6240; 0.3666 0.1067 0.8744; 0.3085 0.3812 0.1890; 0.4313 0.3393 0.4304; 0.3165 0.3416 0.6773; 0.4306 0.3438 0.9284; 0.4067 0.6288 0.1073; 0.3454 0.6014 0.3518; 0.3828 0.6049 0.6134; 0.3665 0.6076 0.8662; 0.3246 0.8543 0.1704; 0.4305 0.8359 0.4259; 0.3186 0.8399 0.6710; 0.4353 0.8449 0.9191; 0.6353 0.1473 0.1260; 0.6146 0.1428 0.3756; 0.6352 0.1427 0.6253; 0.6124 0.1441 0.8757; 0.5641 0.4106 0.1773; 0.6813 0.4052 0.4260; 0.5672 0.4087 0.6769; 0.6839 0.4090 0.9260; 0.6458 0.6428 0.1259; 0.6079 0.6404 0.3747; 0.6338 0.6420 0.6234; 0.6172 0.6466 0.8728; 0.5694 0.9122 0.1760; 0.6802 0.9077 0.4245; 0.5681 0.9078 0.6744; 0.6830 0.9126 0.9300; 0.8799 0.1144 0.1308; 0.8651 0.1077 0.3776; 0.8864 0.1072 0.6259; 0.8603 0.1146 0.8715; 0.8198 0.3488 0.1760; 0.9325 0.3425 0.4297; 0.8190 0.3432 0.6781; 0.9385 0.3406 0.9329; 0.8942 0.6133 0.1262; 0.8593 0.6089 0.3772; 0.8837 0.6079 0.6260; 0.8667 0.5993 0.8762; 0.8217 0.8470 0.1753; 0.9306 0.8424 0.4300; 0.8158 0.8416 0.6772; 0.9282 0.8335 0.9207"}}, "run_times": ["one phase's search with PET-MAD, and its r²SCAN+rVV10 relaxations in our DFT code, 20 runs (96 atoms): 141 to 412 s each on 8 vCPUs (AMD EPYC 9755, Intel Xeon).", "tighter r²SCAN+rVV10 relaxations of the phases in our DFT code, 12 runs (96 atoms): 44 to 77 s each on 8 vCPUs (AMD EPYC 9755).", "r²SCAN+rVV10 single points in our DFT code, with a search for lower electronic states and Bader charges (96 atoms): 1,908 s on 8 vCPUs (AMD EPYC 9755).", "the phases, bands and saddle relaxed again in r²SCAN, in our DFT code, with steps from PET-MAD (96 atoms): 1,834 s on 8 vCPUs (AMD EPYC 9755).", "tighter r²SCAN relaxations of the phases in our DFT code (96 atoms): 194 s on 8 vCPUs (AMD EPYC 9755).", "r²SCAN single points in our DFT code, with a search for lower electronic states (96 atoms): 780 s on 8 vCPUs (AMD EPYC 9755).", "the phases, bands and saddle relaxed again in PBEsol, in our DFT code, with steps from PET-MAD (96 atoms): 1,023 s on 8 vCPUs (AMD EPYC 9755).", "tighter PBEsol relaxations of the phases in our DFT code (96 atoms): 156 s on 8 vCPUs (AMD EPYC 9755).", "PBEsol single points in our DFT code, with a search for lower electronic states (96 atoms): 156 s on 8 vCPUs (AMD EPYC 9755).", "the phases, bands and saddle relaxed again in LDA, in our DFT code, with steps from PET-MAD (96 atoms): 1,490 s on 8 vCPUs (AMD EPYC 9755).", "tighter LDA relaxations of the phases in our DFT code (96 atoms): 176 s on 8 vCPUs (AMD EPYC 9755).", "LDA single points in our DFT code, with a search for lower electronic states (96 atoms): 175 s on 8 vCPUs (AMD EPYC 9755).", "HSE06 single points in our DFT code, with a search for lower electronic states (96 atoms): 59 s on one H100.", "r²SCAN+rVV10 single points in our DFT code, with a search for lower electronic states, 2 runs (96 atoms): 249 to 284 s each on 8 vCPUs (AMD EPYC 9755)."]}